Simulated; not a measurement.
{"formula": "Y2O3", "space_group": "Ia-3", "property": "the gap and the moments in a hybrid functional", "method": {"name": "a hybrid functional, starting from the crystal as relaxed in r²SCAN", "program": "dft", "settings": {"hybrid": "r2SCAN0"}, "run_in": "r²SCAN0", "as_run": ["The DFT code calculated the crystal as relaxed in r²SCAN, with no atom moved, in r²SCAN0, which has 25% exact exchange at every range, with the rest of exchange and correlation from r²SCAN."], "in_general": "Bands and any moments are made self-consistent in the hybrid from the ground state's magnetic order, with atoms held and without spin–orbit coupling. The less a crystal screens, the more exact exchange it needs. In our tests against 125 nonmagnetic solids' measured gaps, HSE06 was mostly nearer where PBE0 gave under 5 eV, which averaged 0.5 too wide. PBE0 was nearer above. Beyond 6.5 eV both fell short. The DFT code gives the levels and the moments, and our own scripts find the band edges among them."}, "notes": ["The DFT code calculated the crystal as relaxed in r²SCAN, with no atom moved, in r²SCAN0, which has 25% exact exchange at every range, with the rest of exchange and correlation from r²SCAN."], "values": {"band_gap_by_r²SCAN0_in_eV": 6.68}, "structure": {"cell": {"a": 10.61}, "sites": [["Y", "8a", 0, 0, 0], ["Y", "24d", 0.2825, 0, 0.25], ["O", "48e", 0.0983, 0.1408, 0.6299]], "relaxed_in": "r²SCAN", "starting_structure": "a measured one from the Crystallography Open Database"}, "notes_on_the_results": {"notes": ["Band gap (r²SCAN0): 6.68 eV, indirect, from a point near k = (0.53, 0, 0) to Γ. The least direct gap is 6.71 eV, at Γ. r²SCAN's own gap is 4.67 eV, and its least direct gap is 4.70 eV. Here k is in the reciprocal axes of the conventional cell."]}, "run_times": {"this_calculation": ["r²SCAN0 single point with band energies (40 atoms, 2×2×2 k-mesh, bands at 2 k-points): 2.4 min on 16 vCPUs (Intel Xeon)."]}}